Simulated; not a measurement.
{"formula": "Sc2PtAl3", "space_group": "P6_3/mmc", "property": "plasma frequency and Fermi velocity", "method": {"name": "r²SCAN", "program": "The DFT code and BoltzTraP2 26.3.1", "known_error": "In our tests on 28 metals, its plasma frequencies missed the measured ones by 13% in the median and were mostly too high, most of all in the magnets Fe and FeSn, at 1.7 and 2.6 times the measured."}, "notes": ["BoltzTraP2 interpolated the bands from 1368 irreducible k-points. The sums over the Fermi surface are at 300 K, without spin–orbit coupling. The plasma frequency is Drude's, unscreened. All electrons are taken to have one mean free path λ, which isn't calculated. Correlations that make electrons heavier are left out.", "These are the figures of the magnetic order that is given, and can change much with that order."], "caution": "The crystal's structure or ground state is in some doubt; see the notes after the results.", "structure": {"cell": {"a": 5.326, "c": 8.437}, "sites": [["Sc", "4f", "1/3", "2/3", 0.0634], ["Pt", "2a", 0, 0, 0], ["Al", "6h", 0.8314, 0.6628, 0.25]], "relaxed_in": "r²SCAN", "starting_structure": "a calculated one from the Open Quantum Materials Database"}, "values": {"plasma_frequency_eV": 2.77, "rms_fermi_velocity_1e5_m_per_s": 2.89, "resistivity_times_mean_free_path_1e-16_ohm_m2": 20.1, "lowest_plasma_frequency_eV": 2.21, "highest_plasma_frequency_eV": 3.65, "resistivity_times_mean_free_path_along_best_axis_1e-16_ohm_m2": 11.7, "resistivity_times_mean_free_path_along_worst_axis_1e-16_ohm_m2": 31.4, "spin_polarisation_of_current_percent": 50}, "ground_state": {"method": "r²SCAN", "program": "dft", "energy_above_hull_meV_per_atom": 0, "magnetic_order": "ferromagnetic"}, "notes_on_the_results": {"notes": ["The plasma frequency is 2.21 eV in the ab plane and 3.65 along c, with a root mean square of 2.77.", "The resistivity times λ is 31.4 × 10⁻¹⁶ Ω m² in the ab plane and 11.7 along c, with a harmonic mean of 20.1.", "The mean plasma frequency is 2.40 eV for the majority spin and 1.39 eV for the minority spin, which add in squares. In these sums the two spins have 0.49 and 0.12 states per eV and atom, with root-mean-square velocities of 2.79 and 3.26 × 10⁵ m/s. With one relaxation time, the current's spin polarisation is 50%, in favour of the majority spin.", "The remaining notes are on the crystal's structure and ground state.", "DFT often gives a metal weak moments that the real one lacks, so this one's may not be real."]}, "run_times": {"this_property": ["r²SCAN single point with band energies, 10 runs (12 atoms, 864 k-points, spin-polarised): from 17 s (bands at 198 k-points) to 40 s (bands at 320 k-points) on 16 vCPUs (AMD EPYC), summing to 4.8 min.", "BoltzTraP2, band interpolation and Boltzmann transport, 5 runs (12 atoms): from 5 s (14 bands, 100 irreducible k-points) to 22 s (14 bands, 1,368 irreducible k-points) on 4 vCPUs (Intel Xeon), summing to 52 s.", "Together these used 80 vCPU-minutes."]}}